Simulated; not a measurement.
{"formula": "ZrNi15Sb4", "space_group": "P4/mmm", "property": "relaxed structure and formation energy", "method": {"name": "r²SCAN", "program": "dft", "known_error": "On magnetic metals in our tests, it missed measured formation enthalpies by 0.08 eV per atom and volumes by 2% on average. Its competing phases and elements may have used any of our builds. Put on one zero, their energies agreed within 0.13 meV per atom in nine of ten, but about one magnetic run in fifty ended in another state."}, "notes": ["A learned potential took the relaxation's first steps, and DFT finished it. No distortion of lower symmetry was looked for, except any that an order of spins or orbitals brings, so the crystal may be unstable against one.", "The values with spin–orbit coupling rest on a further run, with no atom moved and the spins started along c. All the others leave it out.", "The hull is built from a list of measured and predicted phases of these elements, in the same method. Most of those were relaxed by a learned potential and then loosely by DFT, which in a few left the potential's cell as it was.", "In our tests the cohesive energies of 22 transition metals missed by 0.4 eV per atom on average, and a compound carries its elements' errors in proportion.", "The states at the Fermi level are averaged over about 0.1 eV.", "A label such as Ni1 counts that element's sites, in the structure's order.", "The formation energy is relative to ω-Zr (lower in r²SCAN than its usual form), ferromagnetic fcc Ni and rhombohedral Sb.", "Our list of phases has no other structure of this formula, so none was compared."], "caution": "Some of these results are doubtful; see the notes after them.", "values": {"formation_energy_eV_per_atom": -0.153, "energy_above_hull_meV_per_atom": 49, "cohesive_energy_eV_per_atom": 4.44, "band_gap_eV": 0.0, "states_at_fermi_level_per_eV_per_atom": 0.76, "unenhanced_sommerfeld_coefficient_mJ_per_K2_per_mol_of_atoms": 1.8, "density_g_per_cm3": 9.59, "volume_Å3_per_atom": 12.63, "magnetic_order": "ferromagnetic", "kind_of_order_is_decided_in_this_method": false, "net_moment_μB_per_formula_unit": 0.9, "formation_energy_with_spin_orbit_eV_per_atom": -0.151, "band_gap_with_spin_orbit_eV": 0.0, "dimensions_of_bonding": 3, "is_polar": false, "nearest_neighbours_Å": {"Ni–Ni": 2.6, "Ni–Sb": 2.61, "Zr–Ni": 2.62}, "neighbours": {"Zr": "12 Ni at 2.62 Å [cuboctahedron]", "Ni1": "4 Zr at 2.62 Å and 8 Ni at 2.62 Å [cuboctahedron]", "Ni2, Ni3, Ni4 and Ni6": "4 Sb at 2.61 to 2.62 Å and 8 Ni at 2.60 to 2.62 Å [cuboctahedron]", "Ni5": "2 Sb at 2.61 Å, 8 Ni at 2.62 Å and 2 Zr at 2.62 Å [cuboctahedron]", "Sb1 and Sb2": "12 Ni at 2.61 to 2.62 Å [cuboctahedron]"}, "shortest_distances_of_other_pairs_Å": {"Sb–Sb": 3.68, "Zr–Sb": 3.69, "Zr–Zr": 3.7}, "lowest_mixture_of_other_formulas": [{"formula": "Ni", "share_of_atoms": 0.55}, {"formula": "NiSb", "space_group": "P6_3/mmc", "share_of_atoms": 0.267, "formation_energy_eV_per_atom": -0.255, "structure_is_from": "the Materials Project"}, {"formula": "Zr3Ni4Sb4", "space_group": "I-42m", "share_of_atoms": 0.183, "formation_energy_eV_per_atom": -0.731, "structure_is_from": "OQMD"}], "energy_above_that_mixture_meV_per_atom": 49}, "structure": {"cell": {"a": 3.704, "c": 18.417}, "sites": [["Zr", "1a", 0, 0, 0], ["Ni", "1c", 0.5, 0.5, 0], ["Ni", "2e", 0, 0.5, 0.5], ["Ni", "2h", 0.5, 0.5, 0.2013], ["Ni", "2h", 0.5, 0.5, 0.3999], ["Ni", "4i", 0, 0.5, 0.101], ["Ni", "4i", 0, 0.5, 0.3001], ["Sb", "2g", 0, 0, 0.2005], ["Sb", "2g", 0, 0, 0.4001]], "relaxed_in": "r²SCAN", "before_relaxation": {"source": "a calculated one from the Alexandria database", "space_group": "P4/mmm", "cell": {"a": 3.747, "c": 18.584}, "sites": [["Zr", "1a", 0, 0, 0], ["Ni", "1c", 0.5, 0.5, 0], ["Ni", "2e", 0, 0.5, 0.5], ["Ni", "2h", 0.5, 0.5, 0.2015], ["Ni", "2h", 0.5, 0.5, 0.3997], ["Ni", "4i", 0, 0.5, 0.1009], ["Ni", "4i", 0, 0.5, 0.3003], ["Sb", "2g", 0, 0, 0.2005], ["Sb", "2g", 0, 0, 0.4001]]}}, "notes_on_the_results": {"notes": ["The relaxed crystal is itself among the listed phases, one from Alexandria.", "The magnetic order is undecided, since the lowest states are too close to rank with confidence. DFT often gives a metal weak moments that the real one lacks, so this one's may not be real.", "Its states at the Fermi level have no value with spin–orbit coupling, since the ground state and the further runs with it and without it don't all have the same net moment, which may or may not be the coupling's doing."]}, "run_times": {"relaxation_and_ground_state": ["The learned potential PET-OMat, first guess at the structure, which DFT may not use (20 atoms): 8 s on 4 vCPUs (Intel Xeon).", "r²SCAN single point, 8 runs (20 atoms): from 19 s (128 k-points, light settings) to 95 s (128 k-points, spin-polarised, light settings) on 4 vCPUs (Intel Xeon), summing to 7.2 min.", "r²SCAN single point, 3 runs (20 atoms): from 31 s (128 k-points, spin-polarised, light settings) to 81 s (900 k-points, spin-polarised) on 16 vCPUs (Intel Xeon), summing to 2.5 min.", "r²SCAN relaxation (20 atoms, 144 k-points, spin-polarised, 5 steps): 52 s on 16 vCPUs (Intel Xeon).", "r²SCAN single point with band energies (20 atoms, 900 k-points, bands at 102 k-points, spin-polarised): 45 s on 16 vCPUs (AMD EPYC).", "r²SCAN single point with density of states, 2 runs (20 atoms, 98 k-points, 784-point k-mesh for the density of states, spin-polarised): 43 to 51 s each on 16 vCPUs (Intel Xeon).", "r²SCAN+SOC single point with density of states (20 atoms, 98 k-points, 784-point k-mesh for the density of states): 92 s on 16 vCPUs (AMD EPYC).", "Together these used 2.4 vCPU-hours."]}}